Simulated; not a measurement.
{"series": "The residual resistivity of amorphous Ru–Ta–C with Ru:Ta about 2:3", "what_changes": "the share of C", "about": "These values are gathered from the members' own records, and the series may have further members that aren't given here. A pair of members is compared in the methods that have both. The methods disagree on it if two put it in opposite orders, each by more than any stated margin, and it's otherwise too close to tell if one is within that margin. Signs are counted likewise. A percentage is null where the mean size is within the margin. Agreement between methods doesn't show that they're right.", "quantities": [{"quantity": "the residual resistivity, in µΩ·cm", "methods_and_checks": ["The Kubo–Greenwood formula on plane-wave DFT in VASP, with our own extrapolation from an added scattering rate η to none, in three glasses of about 140 atoms that a learned potential quenched, with their atoms at rest after relaxations by a learned potential and then PBEsol. The cells' scatter leaves a value unsure by several per cent or more, in all the methods alike, so close members' order is unsure. We haven't tested the size of the glass's cell, or the speed of its quench. This method missed its lab check on glasses. r²SCAN (or PBEsol, for one with moments) was off by a factor of 1.5 on average, where our limit for passing is 1.35, against the measured resistivities of 14 amorphous alloys of transition metals with Si, Al or N. It was too low for 12 of them, and sevenfold too low for the richest in Si. It also put two of Ti with Si in the wrong order, among three pairs that differ only in composition. All were of two elements, only one had N, and none had Cu, Ru, Rh, Ir, B, C, O or two transition metals."], "members": [{"member": "10.0 at.% C", "r²SCAN": 157.0, "PBEsol": 147.0, "LDA": 144.0}, {"member": "25.0 at.% C", "r²SCAN": 188.0, "PBEsol": 176.0, "LDA": 173.0}, {"member": "40.0 at.% C", "note": "Up to 17 of a cell's light atoms ended within 1.6 Å of another, and so are bonded to each other. A glass has some crystalline order, by its bonds' orientations or its Bragg peaks.", "r²SCAN": 213.0, "PBEsol": 202.0, "LDA": 200.0}], "agreement": {"margin": 10.0, "all methods": {"on_each_member's_sign": {"agree": 3, "disagree": 0}, "on_each_pair's_order": {"agree": 3, "disagree": 0}}, "PBEsol against r²SCAN": {"on_each_member's_sign": {"agree": 3, "disagree": 0}, "on_each_pair's_order": {"agree": 3, "disagree": 0}, "mean_difference": -11.0, "mean_absolute_difference_as_percent_of_the_mean_size": 5.9, "mean_absolute_difference_in_changes_between_members_as_percent_of_their_mean_size": 3.6}, "LDA against r²SCAN": {"on_each_member's_sign": {"agree": 3, "disagree": 0}, "on_each_pair's_order": {"agree": 3, "disagree": 0}, "mean_difference": -13.7, "mean_absolute_difference_as_percent_of_the_mean_size": 7.3, "mean_absolute_difference_in_changes_between_members_as_percent_of_their_mean_size": 3.6}}}]}